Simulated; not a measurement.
{"step": "C2H6* → C2H5* + H*", "face": "IrAl(110)", "about": "Part of a network of reactions for the thermal atomic layer deposition of IrAl on itself. The slab was cut from the crystal at rev-vdW-DF2's lattice (a = 3.006 Å), and is 6.5 Å thick, with its lowest 50% of atoms held and Al and Ir outermost. In rev-vdW-DF2 it had the lowest surface energy, by only 1 to 3%, of 8 endings of 5 low-index faces that aren't polar, each in its smallest cell, at chemical potentials midway between those of the film's equilibria with its two neighbouring solids. In rev-vdW-DF2's tests of this slab with Cl, CO and an adatom, a finer k-mesh than the energies' moved an energy of adsorption by up to 0.04 eV (2.2%), a wider cell (where the site was the same) by 0.02 eV (1.0%), and more held layers by 0.08 eV (4.1%), where the percentages are of those energies' mean size.", "method": "Plane-wave PAW DFT in our DFT code. rev-vdW-DF2 made the structures and vibrations, from starts that learned potentials proposed, and r²SCAN+rVV10, optB88-vdW and RPBE are single points on those structures. optB88-vdW is close kin to rev-vdW-DF2, so their agreement shows little, and RPBE has no dispersion, so it binds large fragments too weakly. A star marks what is adsorbed. Each fragment is alone in its cell on a clean face, where a film that grows is crowded and rough. Energies are electronic, with no zero-point energy unless they say so. The slab is Al32Ir32, with its lowest 32 atoms held, in a cell of 1.02 nm² by 25 Å, with a dipole correction. Its k-mesh is 2×2 shifted for structures and 3×3 for energies, which are extrapolated from a Gaussian smearing of 0.2 eV. Each energy had a search for lower electronic states. rev-vdW-DF2's also tested for a magnet, and the other methods have spin only where it found one. Wavenumbers are with the slab held still, so by the reduced mass the stretch of a bond to one of its atoms is too low, by up to about half where that atom is much the lighter. Reactants and products are each at their lowest found, and apart, from runs that aren't among those timed here. Free molecules and solids were relaxed in rev-vdW-DF2 too, in cells and meshes of their own, and each method has one cutoff for them and the slab. Atoms count as bonded within 1.22 times the sum of their covalent radii plus 0.1 Å, and hollows of different stacking aren't told apart.", "search": "The learned potential PET-MAD began 18 scans and 40 guesses with the bonds half made, and refined the lowest, which it also tried at 24 other places. Another learned potential climbed from 32 copies of the lowest tops. DFT tried 2 of the lowest paths, and a lower one may exist. Moves between sites and conformers are taken to be faster than the step. One calculator jumped between all these structures, which is the likely cause of any warning on its trajectory's energy.", "known_errors": ["Against 15 barriers of small molecules on Ru, Rh, Ir and NiAl, derived from measurements (three are those of functionals that match molecular beams, one of them RPBE), the mean absolute error was 0.41 eV (46% of the mean size) in rev-vdW-DF2, 0.50 (55%) in r²SCAN+rVV10, 0.35 (39%) in optB88-vdW and 0.16 (18%) in RPBE. On average rev-vdW-DF2 put the 7 from the gas 0.56 eV (77%) too low, the 5 splittings on the surface 0.29 eV (31%) too low and the 3 recombinations 0.28 eV (22%) too high. In rev-vdW-DF2, 29 differences between them of over 0.2 eV (0.87 on average) were 58% off, and 86% had the right sign. So rev-vdW-DF2 missed our pass mark (0.2 eV and 25%, with differences under 50% off and 85% right in sign). RPBE met it. Trends between faces are barely tested. No measured case had a halogen, a precursor or a large ligand, or was on Mo or a silicide.", "A random 162 steps were searched again on PET-MAD alone, about three times as hard and from another seed. In rev-vdW-DF2 its top was over 0.1 eV lower (about 14% of a typical barrier) in 24, and that much higher in 11. Only 10 of the lower ones were converged saddles that lead to the products, and those were at most 0.5 eV lower.", "As a test of the program alone, VASP made r²SCAN+rVV10 single points on the same structures for 1099 steps of smaller fragments without spin. Its barriers differed from our DFT code's by a mean 0.004 eV (0.6% of their mean size), and by at most 0.03."], "outcome": "The top is a saddle that was converged on DFT's forces, with a negative curvature along its mode. DFT relaxations from its two sides gave the structures before and after it. Those could stop at 0.05 eV/Å, so either may be a shelf and no true minimum.", "top_above_the_reactants_eV": {"rev-vdW-DF2": 0.59, "r²SCAN+rVV10": 0.49, "optB88-vdW": 0.72, "RPBE": 0.88, "range": "0.39 eV, 58% of their mean size (0.23 eV without RPBE)"}, "top_above_the_free_molecule_eV": {"rev-vdW-DF2": 0.37, "r²SCAN+rVV10": 0.23, "optB88-vdW": 0.44, "RPBE": 1.0, "range": "0.77 eV, 151% of their mean size (0.21 eV without RPBE)", "signs": "agree"}, "reaction_energy_eV": {"rev-vdW-DF2": -0.08, "r²SCAN+rVV10": -0.16, "optB88-vdW": 0.01, "RPBE": 0.25, "range": "0.41 eV, 328% of their mean size (0.17 eV without RPBE)", "signs": "differ, but only by RPBE's"}, "rates": {"about": "By transition-state theory, at kT/h over the highest in free energy of the top and the two sides, with no tunnelling, diffusion or count of equivalent paths. Where two fragments meet, a constant is per site, and is to be multiplied by both coverages. The adsorbate's atoms vibrate harmonically on a rigid slab, with imaginary modes and those under 50 cm⁻¹ raised to that, which understates the entropy of what is loosely bound.", "°C": [200, 300, 400], "forward": {"rev-vdW-DF2_zero_point_change_to_the_top_eV": -0.1, "rev-vdW-DF2_prefactor_over_the_top_at_300_°C_per_s": "1.4e+11", "log10_rate_constant_per_s": {"rev-vdW-DF2": [5.9, 6.8, 7.5], "r²SCAN+rVV10": [7.0, 7.7, 8.2], "optB88-vdW": [4.6, 5.7, 6.5], "RPBE": [2.8, 4.3, 5.3], "range": [4.2, 3.4, 2.9], "range_without_RPBE": [2.4, 2.0, 1.7]}}, "backward": {"rev-vdW-DF2_zero_point_change_to_the_top_eV": 0.01, "rev-vdW-DF2_prefactor_over_the_top_at_300_°C_per_s": "2.5e+12", "log10_rate_constant_per_s": {"rev-vdW-DF2": [5.1, 6.4, 7.3], "r²SCAN+rVV10": [5.3, 6.6, 7.5], "optB88-vdW": [4.8, 6.1, 7.1], "RPBE": [5.5, 6.8, 7.6], "range": [0.7, 0.7, 0.5], "range_without_RPBE": [0.5, 0.5, 0.4]}}, "from_the_gas": {"about": "Of an ideal gas that is trapped at every collision, and then either leaves or takes this step, on 15 sites a nm².", "collisions_per_site_and_s_at_10_Pa": [15000.0, 13000.0, 12000.0], "log10_chance_per_collision": {"rev-vdW-DF2": [-5.9, -5.3, -4.8], "r²SCAN+rVV10": [-4.4, -4.0, -3.7], "optB88-vdW": [-6.7, -5.9, -5.3], "RPBE": [-12.7, -10.8, -9.5], "range": [8.3, 6.8, 5.8], "range_without_RPBE": [2.3, 1.9, 1.6]}}}, "in_rev-vdW-DF2": {"apart": {"C2H6*": "no bond to the slab", "C2H5*": "C to 1 Ir", "H*": "H to 1 Ir"}, "along_the_path": {"before": {"eV_against_the_top_on_the_structures_mesh": -0.61, "parting_C1–H2_Å": 1.11, "bonded": "no bond to the slab"}, "top": {"eV_against_the_top_on_the_structures_mesh": 0.0, "parting_C1–H2_Å": 1.52, "bonded": "C to 1 Ir; H to 1 Ir"}, "after": {"eV_against_the_top_on_the_structures_mesh": -0.38, "parting_C1–H2_Å": 2.31, "bonded": "C to 1 Ir; H to 1 Ir"}}, "at_the_top": {"bonds_to_the_slab_Å": {"C1–Ir(s)": [2.38], "H2–Ir(s)": [1.63]}, "own_bonds_Å": {"C1–H3": 1.1, "C1–H4": 1.1, "C1–C5": 1.52, "C5–H6": 1.1, "C5–H7": 1.1, "C5–H8": 1.1}, "bader_charge_e": -0.05, "bader_charges_e": {"C1": -0.11, "H2": -0.03, "H3": 0.03, "H4": 0.02, "C5": 0.03, "H6": 0.01, "H7": 0.01, "H8": -0.01}, "work_function_eV": {"clean": 5.22, "with_it": 4.69}, "d_band_centre_of_the_bonded_atoms_when_clean_eV": -1.69, "largest_move_of_a_slab_atom_Å": 0.18, "wavenumbers_cm-1": "766i 58 75 119 223 249 361 482 726 943 952 1021 1153 1210 1358 1427 1430 1439 2065 2918 2967 2986 2988 3018", "structure_Å": "C1 0.00 0.00 2.28; H2 0.91 -0.78 1.34; H3 -0.35 -0.95 2.70; H4 -0.87 0.67 2.24; C5 1.13 0.62 3.09; H6 1.46 1.58 2.65; H7 0.78 0.82 4.12; H8 2.01 -0.03 3.15; Ir(s) 0.31 -0.23 -0.07"}}, "notes": ["In RPBE the reactant lies above the free molecule at this structure, so that method's rates here mean little.", "No barrier was sought between the gas and its adsorbed state."], "run_times": ["a search for a fragment's poses with the learned potential PET-MAD (72 atoms): 187 s on 16 vCPUs (Intel Xeon).", "a search for a step's saddles with the learned potential PET-MAD (72 atoms): 546 s on 16 vCPUs (AMD EPYC).", "rev-vdW-DF2 search for a saddle and its ends in our DFT code, with the learned potential PET-MAD choosing the steps (72 atoms): 442 s on 16 vCPUs (AMD EPYC).", "rev-vdW-DF2 relaxation of a slab in our DFT code (64 atoms): 18 s on 16 vCPUs (AMD EPYC).", "rev-vdW-DF2 single point on a slab in our DFT code, with a search for lower electronic states, 3 runs (64 to 72 atoms): 13 to 426 s each on 16 vCPUs (AMD EPYC).", "r²SCAN+rVV10 single point on a slab in our DFT code, with a search for lower electronic states, 2 runs (64 to 72 atoms): 79 to 212 s each on 16 vCPUs (AMD EPYC, Intel Xeon).", "optB88-vdW single point on a slab in our DFT code, with a search for lower electronic states, 2 runs (64 to 72 atoms): 30 to 40 s each on 16 vCPUs (AMD EPYC).", "RPBE single point on a slab in our DFT code, with a search for lower electronic states, 2 runs (64 to 72 atoms): 19 to 43 s each on 16 vCPUs (AMD EPYC, Intel Xeon).", "searches for saddles and their ends with a learned potential, and not DFT (72 atoms): 23 s on one shared H100.", "rev-vdW-DF2 force constants of an adsorbate by finite differences in our DFT code, 2 runs (72 atoms): 218 to 344 s each on 16 vCPUs (AMD EPYC, Intel Xeon)."]}